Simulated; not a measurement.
{"formula": "AuZn6Ga", "space_group": "P-1", "property": "electric field gradients and quadrupole couplings", "method": {"name": "r²SCAN", "program": "dft", "known_error": "These runs use's own PAW data, which differ from the ground state's."}, "notes": ["The gradients are for atoms at rest. Vzz is the tensor's principal value of largest size. A coupling is the size of eQVzz/h, for the isotope's tabulated quadrupole moment Q (Stone, IAEA, INDC(NDS)-0833, 2021). A site's number counts its element's sites in the structure's order.", "Spin–orbit coupling is left out, which can move the gradients at and beside Au. In our tests it moved some heavy elements' by next to nothing, and Bi's in Bi₂Se₃ by over half."], "caution": "Some of these results are doubtful; see the notes after them.", "structure": {"cell": {"a": 4.504, "b": 5.588, "c": 6.01, "alpha": 110.93, "beta": 105.12, "gamma": 104.08}, "sites": [["Au", "1a", 0, 0, 0], ["Zn", "2i", 0.1377, 0.6708, 0.2493], ["Zn", "2i", 0.2605, 0.2919, 0.5037], ["Zn", "2i", 0.373, 0.8792, 0.7415], ["Ga", "1e", 0.5, 0.5, 0]], "relaxed_in": "r²SCAN", "starting_structure": "a calculated one from the Alexandria database"}, "values": {"sites": {"Au": {"Vzz_1e21_V_per_m2": 26.1, "asymmetry": 0.09, "Vzz_axis": "at 87° to its shortest bond (to Zn)", "isotope": "197Au", "quadrupole_coupling_size_MHz": 345, "highest_NQR_line_MHz": 173}, "Zn1": {"Vzz_1e21_V_per_m2": 5.71, "asymmetry": 0.24, "isotope": "67Zn", "quadrupole_coupling_size_MHz": 16.8, "highest_NQR_line_MHz": 4.99}, "Zn2": {"Vzz_1e21_V_per_m2": 7.08, "asymmetry": 0.26, "isotope": "67Zn", "quadrupole_coupling_size_MHz": 20.9, "highest_NQR_line_MHz": 6.19}, "Zn3": {"Vzz_1e21_V_per_m2": 8.86, "asymmetry": 0.18, "isotope": "67Zn", "quadrupole_coupling_size_MHz": 26.1, "highest_NQR_line_MHz": 7.79}, "Ga": {"Vzz_1e21_V_per_m2": 12.8, "asymmetry": 0.13, "isotope": "69Ga", "quadrupole_coupling_size_MHz": 52.8, "highest_NQR_line_MHz": 26.5}}}, "ground_state": {"method": "r²SCAN", "program": "dft", "energy_above_hull_meV_per_atom": 59, "magnetic_order": "none"}, "notes_on_the_results": {"notes": ["By Löwdin's projections in the DFT code, Au's d orbitals hold 9.75 electrons, and dxy + dx²−y² − (dxz + dyz)/2 − dz² is −0.04, with z along the axis of Vzz. These counts move charge from anions to cations, so they compare only between sites with like neighbours, and to about 0.03 electron. A positive imbalance makes Vzz more positive, but uneven p orbitals, which aren't counted, often outweigh it.", "The gradient at Au is less sure than the known error says. Those of linear gold(I) were 11 to 38% too small, and those of square-planar gold(III) up to 1.9 mm/s off, most of all where the measured one is near zero.", "At Zn1, Zn2, Zn3 and Ga, a coarser mesh of k-points may change the gradient by up to a quarter, or by 0.04 × 10²¹ V/m² where it is small."]}, "run_times": {"this_property": ["r²SCAN single point with electric field gradients (8 atoms, 3,276 k-points): 38 s on 16 vCPUs (Intel Xeon).", "r²SCAN single point with electric field gradients on a coarser k-mesh as a check (8 atoms, 1,540 k-points): 78 s on 16 vCPUs (Intel Xeon).", "r²SCAN single point (8 atoms, 792 k-points): 24 s on 16 vCPUs (AMD EPYC).", "Together these used 37 vCPU-minutes."]}}